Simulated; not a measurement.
{"formula": "Mg3Ta2O8", "space_group": "Cmce", "property": "vacancy", "of": {"defect": "Ta vacancy", "charge": 0}, "method": {"name": "r²SCAN supercell, relaxed in a fixed cell", "program": "dft", "known_error": "In 25 pure metals the vacancy's energy was 0.3 eV from the measured one on average and up to 1.1 eV off, and five vacancies other than O's in compounds with a gap were 0.2 to 1.1 eV too low; no alloy or metallic compound was checked, and of magnetic compounds only two oxides, whose O vacancies were 0.3 and 0.9 eV too high."}, "notes": ["It is in a supercell of 78 atoms that repeats every 10.5 Å.", "In the compound the chemical potential of Ta is at most its element's, and wherever it is lower, the vacancy costs less by as much.", "Only the neutral defect was calculated, though in a crystal with a gap a charged one may cost less.", "The values leave out spin–orbit coupling.", "The remaining notes are on the crystal's structure and ground state.", "In a wide-gap oxide of Ti, V, Nb, Ta, Mo or W, the gap in r²SCAN is typically 0 to 15% below the measured edge of absorption, by our tests."], "caution": "Some of these results are doubtful; see the notes after them.", "values": {"formation_energy_with_its_atom_put_in_its_element_eV": 14.53, "the_same_with_no_atom_moved_eV": 18.4, "element_as": "bcc Ta (space group Im-3m)", "change_of_net_moment_muB": 1.0}, "structure": {"cell": {"a": 6.126, "b": 11.873, "c": 8.571}, "sites": [["Mg", "4a", 0, 0, 0], ["Mg", "8e", 0.25, 0.1309, 0.25], ["Ta", "8f", 0, 0.1246, 0.6175], ["O", "8f", 0, 0.0003, 0.2428], ["O", "8f", 0, 0.2431, 0.232], ["O", "16g", 0.2421, 0.116, 0.4913]], "relaxed_in": "r²SCAN", "starting_structure": "a guess, made by putting other elements into another crystal's structure, and relaxing or resizing it with learned potentials"}, "ground_state": {"method": "r²SCAN", "program": "dft", "energy_above_hull_meV_per_atom": 77, "magnetic_order": "none"}, "notes_on_the_results": {"notes": ["Relaxing moves the nearest atoms: 4 O by between 0.98 Å inwards and 0.28 Å outwards. That counts only the distance from the site, and the whole move is up to 1.88 Å. The distances that shorten by 0.4 Å or more, to under 3.6 Å, are 2 O–O from 3.00 to 1.35 Å, 1 Mg–O from 3.74 to 2.99 Å, 1 Mg–O from 4.80 to 3.03 Å, 1 Mg–O from 3.74 to 3.23 Å, 1 O–O from 3.04 to 2.27 Å, 1 O–O from 4.42 to 2.87 Å and 1 more, which may include new bonds.", "The crystal's gap in r²SCAN is 5.38 eV, and the vacancy leaves 1.0 electrons in it, about 0.8 eV above the valence band, and 4.0 electrons in it, about 1.5 eV above the valence band, and 2.0 electrons in it, about 2.0 eV above the valence band, and 1.0 empty states in it, about 2.7 eV above the valence band.", "Many real oxides, nitrides and halides trap a hole on one or two anions beside a cation's vacancy, and a functional without exact exchange tends to spread it. So such a vacancy's empty levels may lie much deeper in the gap, and nothing here shows that it is a shallow acceptor.", "A learned potential (PET-OMat) gave DFT its first guess. It also pushed the atoms around this vacancy to look for other minima, and the lowest that it reached in that way led DFT to the form that counts. Such a search can miss a still lower one. Nine further starting structures for DFT had a new bond or two between the vacancy's anions, or one anion moved into the empty site. Those gave no clearly lower form. Also relaxed: the same site from a starting structure with bonded anions, 0.04 eV higher (its largest move is O's 1.89 Å, its shortest new contact is O–O at 1.30 Å and its highest filled level lies about 2.0 eV above the valence band); the same site from a starting structure with bonded anions, 0.07 eV higher (its largest move is O's 2.10 Å, its shortest new contact is O–O at 1.28 Å and its highest filled level lies about 0.9 eV above the valence band); the same site from a starting structure with an anion in the empty site, 0.35 eV higher (its largest move is O's 2.06 Å, its shortest new contact is O–O at 1.37 Å and its highest filled level lies about 1.8 eV above the valence band); the same site from a starting structure with bonded anions, 0.56 eV higher; the same site from a starting structure with bonded anions, 0.82 eV higher; the same site from a starting structure with bonded anions, 0.90 eV higher; the same site from a starting structure with an anion in the empty site, 1.06 eV higher; the same site from the undistorted crystal, 2.94 eV higher.", "The remaining notes are on the crystal's structure and ground state.", "Another structure of this formula, one built by analogy with a form of Zn₃Ta₂O₈, in space group C2/c, lies 20 meV per atom below the crystal."]}, "run_times": {"this_property": ["The learned potential PET-OMat, relaxations of a supercell with a vacancy (77 atoms, 1 defect position): 2.6 min on 16 vCPUs (AMD EPYC).", "r²SCAN relaxation in a fixed cell, 23 runs (6 k-points): from 24 s (78 atoms, 5 steps) to 1.8 min (77 atoms, spin-polarised, 10 steps) on 16 vCPUs, summing to 25 min.", "r²SCAN single point, 27 runs: from 16 s (26 atoms, 72 k-points) to 92 s (77 atoms, 24 k-points, spin-polarised) on 16 vCPUs, summing to 15 min.", "r²SCAN single point (26 atoms, 18 k-points): 8 s on 4 vCPUs (AMD EPYC).", "Together these used 11 vCPU-hours.", "Its runs, timed or not, include those on the perfect crystal, but not any shared ones behind its element's energy."]}}